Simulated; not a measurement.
{"formula": "Sr2MgBiP", "space_group": "Cmc2_1", "property": "Seebeck coefficient against doping and temperature", "of": {"carriers": "electrons"}, "method": {"name": "Boltzmann equation at a constant relaxation time, on r²SCAN's bands with spin–orbit coupling and without rVV10", "program": "The DFT code and BoltzTraP2 26.3.1", "known_error": "In our tests on 18 doped crystals with gaps under 1 eV in r²SCAN, it missed 76 measured coefficients by 24 μV/K in the median, and nine in ten by under 100. Our checks add no k-points between the lines that a note describes, so a value can occasionally be off by several times what they show, above all where many bands cross near an edge, as in a supercell."}, "notes": ["Each mass is that of one parabolic band with as many electrons and the same conductivity or Seebeck coefficient. Those are of the electrons alone, and count the undoped crystal's own among them.", "The values without an axis are for grains of all orientations side by side.", "While one sign of carrier conducts, the coefficient depends on how the relaxation time changes with energy, and not on its length. The second set of values has scattering in proportion to the density of states, which in doped crystals missed measurements by more, nearly always falling short, and sometimes had the wrong sign.", "Doping only moves the Fermi level in the static crystal's bands, which is crude at 10²¹ per cm³. Phonon drag and polarons are left out, and whether the crystal can be so doped or so heated isn't calculated.", "The remaining notes are on the crystal's structure and ground state.", "Without spin–orbit coupling, the gap in r²SCAN+rVV10 of a compound of Pb, Bi or Po can be far wider than the real one, as it is in PbTe and Bi₂Te₃.", "With spin–orbit coupling a gap in r²SCAN+rVV10 is usually too narrow, so it needn't be nearer the real one than the gap without."], "caution": "Some of these results are doubtful; see the notes after them.", "structure": {"cell": {"a": 4.61, "b": 17.966, "c": 7.291}, "sites": [["Sr", "4a", 0, 0.0229, 0], ["Sr", "4a", 0, 0.1892, 0.281], ["Mg", "4a", 0, 0.4083, 0.1446], ["Bi", "4a", 0, 0.1749, 0.7556], ["P", "4a", 0, 0.4453, 0.7905]], "relaxed_in": "r²SCAN+rVV10", "starting_structure": "a calculated one from the Open Quantum Materials Database"}, "values": {"net_doping_per_cm3": [1e+18, 1e+19, 1e+20, 1e+21], "seebeck_coefficient_microvolt_per_K": {"300 K": [-396, -206, -65, -26], "600 K": [-488, -293, -125, -51], "900 K": [-482, -354, -177, -75]}, "seebeck_coefficient_with_scattering_by_density_of_states_microvolt_per_K": {"300 K": [-349, -163, -37, 1], "600 K": [-434, -240, -73, 7], "900 K": [-406, -287, -106, 7]}, "seebeck_coefficient_by_axis_microvolt_per_K": {"a": {"300 K": [-395, -205, -65, -23], "600 K": [-486, -291, -122, -45], "900 K": [-490, -349, -171, -64]}, "b": {"300 K": [-397, -207, -67, -11], "600 K": [-491, -296, -127, -42], "900 K": [-442, -357, -180, -81]}, "c": {"300 K": [-398, -208, -68, -39], "600 K": [-494, -299, -133, -70], "900 K": [-484, -370, -197, -96]}}, "conductivity_over_relaxation_time_1e18_per_ohm_m_s": {"300 K": [0.076, 0.75, 6.8, 44], "600 K": [0.071, 0.7, 6.5, 42], "900 K": [0.073, 0.65, 6.0, 40]}, "conductivity_over_relaxation_time_by_axis_1e18_per_ohm_m_s": {"a": {"300 K": [0.16, 1.6, 14, 79], "600 K": [0.15, 1.5, 13, 76], "900 K": [0.15, 1.3, 12, 71]}, "b": {"300 K": [0.032, 0.31, 2.9, 20], "600 K": [0.03, 0.3, 2.8, 18], "900 K": [0.032, 0.28, 2.6, 18]}, "c": {"300 K": [0.038, 0.37, 3.5, 34], "600 K": [0.036, 0.36, 3.4, 33], "900 K": [0.039, 0.35, 3.4, 31]}}, "undoped_seebeck_coefficient_microvolt_per_K": {"600 K": -22, "900 K": -54}, "undoped_seebeck_coefficient_with_scattering_by_density_of_states_microvolt_per_K": {"600 K": 142, "900 K": 13}, "undoped_seebeck_coefficient_by_axis_microvolt_per_K": {"a": {"600 K": -103, "900 K": -128}, "b": {"600 K": 191, "900 K": 129}, "c": {"600 K": 42, "900 K": 5}}, "undoped_conductivity_over_relaxation_time_1e18_per_ohm_m_s": {"600 K": 0.0013, "900 K": 0.031}, "undoped_conductivity_over_relaxation_time_by_axis_1e18_per_ohm_m_s": {"a": {"600 K": 0.0025, "900 K": 0.058}, "b": {"600 K": 0.00071, "900 K": 0.018}, "c": {"600 K": 0.00071, "900 K": 0.018}}, "undoped_carriers_of_each_sign_per_cm3": {"600 K": 9200000000000000.0, "900 K": 2.6e+17}, "fermi_level_above_the_conduction_band_bottom_eV": {"300 K": [-0.05, 0.02, 0.15, 0.5], "600 K": [-0.16, -0.04, 0.14, 0.48], "900 K": [-0.3, -0.12, 0.1, 0.46]}, "conductivity_mass_in_electron_masses": {"300 K": [0.37, 0.37, 0.42, 0.64], "600 K": [0.4, 0.4, 0.43, 0.67], "900 K": [0.43, 0.44, 0.47, 0.71]}, "seebeck_mass_in_electron_masses": {"300 K": [0.47, 0.47, 0.48, 0.85], "600 K": [0.48, 0.48, 0.51, 0.86], "900 K": [0.52, 0.52, 0.56, 0.86]}, "highest_power_factor_over_relaxation_time_1e10_W_per_m_K2_s": {"300 K": 3.9, "600 K": 12, "900 K": 24}, "doping_at_that_power_factor_per_cm3": {"300 K": 6e+20, "600 K": 6e+20, "900 K": 6e+20}, "seebeck_coefficient_at_that_power_factor_microvolt_per_K": {"300 K": -35, "600 K": -64, "900 K": -92}, "with_a_coefficient_of_at_least_100_microvolt_per_K": {"highest_power_factor_over_relaxation_time_1e10_W_per_m_K2_s": {"300 K": 3.6, "600 K": 10, "900 K": 23}, "doping_at_that_power_factor_per_cm3": {"300 K": 3e+19, "600 K": 2e+20, "900 K": 5e+20}, "seebeck_coefficient_at_that_power_factor_microvolt_per_K": {"300 K": -139, "600 K": -101, "900 K": -100}}, "gap_of_these_bands_eV": 0.79}, "ground_state": {"method": "r²SCAN+rVV10", "program": "dft", "energy_above_hull_meV_per_atom": 68, "magnetic_order": "none"}, "notes_on_the_results": {"notes": ["The undoped crystal's own electrons and holes change the coefficient by 10 μV/K or more up to 10¹⁸ per cm³ at 900 K, and the second set's often at heavier doping and lower temperature too. Those values hang on the gap, and on giving electrons and holes the same relaxation time. r²SCAN usually makes a gap too narrow. HSE06 gives these bands a gap of 0.95 eV.", "The bands have a gap of 0.79 eV, against a gap of 1.14 eV without spin–orbit coupling.", "Within 0.3 eV of their bottom, the conduction bands have minima at the zone-boundary point k = (0, 1, 0) (one valley). Here k is in the reciprocal axes of the conventional cell. Valleys with a barrier of under 15 meV between them count as one. Where two bands cross, the interpolation can make the crossing look like a valley.", "The sums count the calculated bands' states within 1.2 eV of the band edges, with BoltzTraP2's limit on the Fermi function's argument (fd._FD_XMAX) set to 60. For the second set, our script finds the mean squared velocity at each energy in bins of 0.005 meV, on up to eight randomly shifted k-meshes.", "BoltzTraP2 interpolated the bands from 344 k-points that symmetry leaves distinct, and misses further points near the edges by about 1 meV. The crystal's lattice planes lie up to 9.0 Å apart, so each k-point near a band edge was put on a line of 16 across the zone, at right angles to those planes. As a check, the sums were repeated with lines of half as many, and with a Fourier series that is smoother from one line to the next, each time with other random shifts. That changes the given tables of Seebeck coefficients and conductivities by 4% or less, with a coefficient's size taken as at least 86 μV/K and at most 500.", "The undoped values hang on the gap, and the coefficient above all on the assumption that electrons and holes have the same relaxation time. At 600 and 900 K the two sets disagree even in its sign, so the bands alone don't settle it. At 600 K they hold only for a perfect crystal, since a real one's defects can outnumber so few carriers. At 300 K so few carriers cross the gap that they aren't given.", "The highest power factor is sought among the dopings of 10¹⁷ to 10²¹ per cm³ that give the coefficient the carriers' own sign, and leave the Fermi level within 0.5 eV of the gap. At 300, 600 and 900 K its coefficient is under 100 μV/K in size, so the carriers' own conduction of heat would leave a poor thermoelectric."]}, "run_times": {"this_property": ["r²SCAN single point, 2 runs (10 atoms): 16 s (36 k-points) and 55 s (160 k-points) on 4 vCPUs (Intel Xeon).", "r²SCAN single point with band energies, 3 runs (10 atoms, 36 k-points): from 21 s (bands at 8 k-points) to 53 s (bands at 62 k-points) on 4 vCPUs (Intel Xeon), summing to 1.9 min.", "r²SCAN+SOC single point with band energies, 4 runs (10 atoms, 36 k-points): from 12 s (bands at 4 k-points) to 41 s (bands at 37 k-points) on 16 vCPUs (Intel Xeon), summing to 2.0 min.", "r²SCAN+SOC single point with band energies (10 atoms, 36 k-points, bands at 238 k-points): 93 s on 16 vCPUs (Intel Xeon).", "BoltzTraP2, band interpolation and Boltzmann transport, 3 runs (10 atoms, 14 bands): from 18 s to 32 s (both of those: 344 irreducible k-points) on 4 vCPUs (Intel Xeon), summing to 79 s.", "BoltzTraP2, band interpolation and search for valleys (10 atoms, 14 bands, 112 irreducible k-points): 10 s on 4 vCPUs (Intel Xeon).", "Together these used 75 vCPU-minutes."]}}